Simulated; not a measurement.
{"material": "amorphous SiO₂/largely crystalline HfO₂ with an oxide layer of 50% La and 50% Nb", "family": "dipole layers between amorphous silica and largely crystalline hafnia", "design": {"dopant": "La", "codopant": "Nb", "share": 50}, "added_cations_1e14_per_cm2": {"La": 3.63, "Nb": 3.63}, "method": "Learned potentials made this structure. NEP89 quenched the two films, and PET-MAD relaxed them, and then, with every mass set to 25 u, melted the middle of the stack at 5000 K, held it at 3200 K for 4.5 ps, cooled it to 1400 K in 9 ps and then to 100 K, and relaxed it. r²SCAN at 500 eV (PAW, Γ point, dipole correction) then relaxed it for up to 12 steps, towards 0.12 eV/Å. Atoms tagged 0 stayed where the potentials put them, and those tagged 2 moved as one body. The undoped stacks' and crystalline oxides' values were calculated beforehand in the DFT code, with the same PAW files. A threshold shift is the vacuum step of a blank, which is the same stack with a layer of HfO₂, less this stack's.", "check_against_measurements": "This method missed its check: for six elements, differences between mean shifts were 0.32 V off, where 0.25 was allowed and predicting no change gives 0.44. That supports a large change's direction, and not its size. The other quantities are unchecked. No measured shift was compared for Nb.", "limits": "There is no silicon channel, gate metal or fixed charge, and the layer was put at the interface by hand. The potentials have no explicit long-range electrostatics. PET-MAD's energies favour large dipoles more than r²SCAN's do, so it probably exaggerates differences between layers. The slab's free faces can set its gap. The melt's height is fixed by an assumed volume for each oxide, which the added thickness mostly repeats.", "note": "This is one small glass. Its step scatters from glass to glass by 0.6 to 1.2 V, depending on the layer, so only the mean of many is a prediction. A state's shares are as the DFT code divides it among the atoms, and another division would give other shares.", "zero_of_the_shifts": "The blank only adds HfO₂ to HfO₂, which should shift nothing, yet its vacuum step lies 0.26 ± 0.05 V from that of the stack with no layer, for an unknown cause. So the zero of these shifts is unsure by about that much, and those from the blank were mostly more negative than the measured ones.", "threshold_shift_of_all_cells_V": {"mean": -0.347, "standard_error": 0.067, "cells": 127, "mean_from_the_stack_with_no_layer": -0.077}, "r2SCAN": {"vacuum_step_hafnia_less_silica_eV": -0.298, "slab_gap_eV": 3.178, "highest_filled_state_shares": {"Si": 0.0, "O": 0.96, "Hf": 0.03, "La": 0.01, "Nb": 0.01}, "lowest_empty_state_shares": {"Si": 0.0, "O": 0.33, "Hf": 0.08, "La": 0.01, "Nb": 0.58}, "threshold_shift_V": -1.098, "largest_force_left_eV_per_angstrom": 0.06, "dopants": {"La": {"effective_coordination_number": 5.21, "oxygen_bond_angstrom": 2.424, "share_of_its_oxygens_on_Si": 0.32, "share_of_its_oxygens_on_Hf": 0.59}, "Nb": {"effective_coordination_number": 4.91, "oxygen_bond_angstrom": 1.942, "share_of_its_oxygens_on_Si": 0.05, "share_of_its_oxygens_on_Hf": 0.76}}, "Si_O_Si_bridges": 45, "oxygens_on_one_Si": 6, "O_O_bonds": 0}, "structure_from_the_learned_potentials": {"cell_angstrom": [10.5, 10.5, 29.0], "elements": "Si O O Si O O O O O O O O O O Si O O O O Si O Si O Si O O O Si O O Si O Si Si O O O O O Si O O Si Si Si Si Si O O O O O O Si Si O O O Si Si Si Si O O O O O O Si Si O O O O Hf O O Hf Hf O O Hf O O O O O Hf Hf O O Hf Hf O O Hf O O O O O Hf O O O Hf Hf Hf O O Hf O O O Hf O O O O O O O O Hf O Hf Hf Hf Hf O O O O O O O O Hf Hf Hf Hf O O O O O O O O La O O O Nb O O O La Nb O O Nb Nb La O La O O", "tags": "100111110011010010000000101011011001100100010100000110010011110011111001221221222221111112221121211121212221121212221122112211212111221212221111111111111111111111111111", "positions_angstrom": [[5.777, 5.618, 9.61], [6.033, 1.217, 6.104], [3.886, 8.082, 8.42], [1.744, 4.577, 12.631], [1.771, 0.644, 11.654], [1.306, 9.506, 14.841], [0.103, 0.396, 9.287], [7.07, 4.739, 9.871], [4.447, 2.524, 7.831], [1.002, 2.716, 5.068], [2.135, 5.546, 11.382], [9.104, 10.467, 12.945], [8.086, 0.843, 7.79], [1.697, 7.694, 9.712], [3.244, 1.565, 8.36], [6.092, 9.52, 7.636], [0.196, 2.47, 10.738], [9.304, 9.105, 7.839], [6.905, 5.936, 5.833], [1.547, 9.244, 5.671], [5.449, 5.414, 8.083], [9.769, 4.477, 8.3], [0.288, 3.91, 7.2], [2.596, 6.413, 5.794], [6.48, 2.099, 9.883], [10.462, 9.365, 5.392], [8.378, 10.096, 10.298], [6.982, 0.121, 6.806], [1.801, 5.289, 14.076], [4.698, 5.204, 10.787], [2.14, 1.703, 5.682], [8.432, 3.403, 11.336], [4.956, 6.691, 11.513], [4.805, 9.402, 8.607], [7.857, 9.764, 5.738], [8.76, 3.191, 8.726], [3.659, 7.68, 11.534], [8.753, 5.523, 7.61], [1.642, 5.239, 5.196], [2.986, 1.544, 12.376], [5.622, 3.816, 5.932], [9.032, 7.354, 5.775], [8.516, 5.862, 6.046], [7.902, 10.044, 11.916], [4.952, 2.414, 6.28], [1.077, 1.238, 10.296], [9.152, 8.893, 6.204], [4.192, 6.049, 5.775], [2.104, 0.169, 5.13], [2.278, 7.878, 5.089], [9.487, 4.816, 5.185], [2.442, 1.899, 9.684], [1.231, 7.683, 12.509], [5.515, 5.344, 6.447], [2.284, 7.912, 8.172], [5.332, 10.05, 10.067], [2.138, 6.531, 7.349], [2.01, 1.713, 7.318], [9.076, 10.396, 8.839], [2.091, 7.191, 11.25], [10.0, 3.839, 11.068], [7.624, 3.239, 9.878], [3.814, 0.082, 8.198], [1.738, 9.137, 7.275], [10.259, 4.886, 9.809], [6.825, 8.528, 15.322], [5.945, 7.131, 10.221], [4.353, 1.614, 11.452], [5.692, 0.975, 10.814], [0.465, 4.179, 5.61], [3.65, 2.209, 5.333], [6.732, 0.734, 12.032], [7.329, 10.113, 23.866], [2.081, 3.102, 23.884], [7.039, 8.424, 19.544], [2.082, 10.106, 23.871], [4.525, 6.598, 23.932], [2.067, 8.245, 19.782], [5.954, 3.102, 22.392], [9.769, 3.105, 23.93], [7.329, 3.109, 23.86], [0.709, 10.107, 22.4], [9.77, 6.609, 23.923], [9.16, 3.049, 17.21], [0.811, 4.598, 18.05], [8.633, 9.614, 19.389], [9.692, 8.218, 14.497], [1.228, 7.355, 14.54], [7.064, 4.66, 19.622], [2.081, 6.609, 23.882], [4.525, 3.096, 23.927], [0.711, 3.108, 22.409], [3.858, 7.847, 17.152], [3.49, 3.905, 19.13], [10.094, 4.856, 22.114], [5.45, 0.179, 17.524], [2.117, 8.354, 21.92], [0.111, 6.32, 16.013], [6.225, 10.15, 20.27], [5.971, 8.802, 17.925], [7.366, 8.356, 21.915], [10.369, 6.469, 18.022], [10.092, 8.358, 22.108], [0.696, 6.505, 20.168], [2.12, 4.859, 21.927], [8.624, 8.357, 23.497], [3.373, 1.349, 23.505], [7.894, 1.036, 19.897], [6.429, 6.557, 20.145], [7.367, 4.864, 21.911], [3.782, 2.218, 20.124], [4.524, 10.099, 23.93], [8.245, 3.088, 20.152], [9.77, 10.107, 23.923], [8.62, 1.357, 23.494], [7.364, 1.357, 21.908], [3.31, 6.519, 20.432], [8.92, 5.265, 19.037], [10.093, 1.36, 22.11], [4.838, 1.35, 22.108], [0.979, 9.928, 20.209], [7.971, 5.9, 14.926], [4.843, 4.853, 22.117], [3.373, 8.348, 23.506], [6.52, 3.946, 17.808], [9.953, 3.4, 19.072], [8.621, 4.856, 23.497], [10.484, 10.224, 18.342], [5.955, 10.102, 22.397], [5.608, 3.034, 20.345], [5.914, 3.734, 15.318], [3.517, 9.001, 18.79], [2.117, 1.361, 21.92], [4.841, 8.35, 22.114], [9.366, 10.221, 16.344], [7.331, 6.608, 23.876], [8.338, 3.033, 14.836], [0.712, 6.607, 22.405], [5.96, 6.603, 22.402], [3.376, 4.85, 23.51], [2.429, 0.784, 15.641], [7.062, 1.349, 18.166], [1.117, 3.366, 20.298], [5.536, 6.552, 12.989], [4.065, 9.955, 16.173], [1.427, 0.542, 17.33], [2.544, 2.758, 15.935], [2.465, 3.111, 12.573], [5.028, 6.351, 17.031], [6.982, 4.466, 13.546], [4.127, 1.264, 18.562], [7.088, 8.781, 12.44], [9.796, 1.382, 19.233], [8.321, 7.527, 15.652], [0.625, 8.316, 18.213], [3.03, 7.546, 15.318], [8.531, 7.409, 17.544], [0.299, 3.68, 15.617], [2.234, 5.233, 19.748], [0.085, 4.379, 12.467], [3.386, 0.77, 13.723], [10.071, 10.293, 14.646], [7.278, 2.714, 16.397], [5.254, 8.981, 13.818], [2.428, 6.528, 18.112], [4.209, 4.348, 16.781], [0.531, 1.423, 14.721], [6.235, 1.183, 15.918]]}, "structure_after_r2SCAN": {"cell_angstrom": [10.5, 10.5, 29.0], "elements": "Si O O Si O O O O O O O O O O Si O O O O Si O Si O Si O O O Si O O Si O Si Si O O O O O Si O O Si Si Si Si Si O O O O O O Si Si O O O Si Si Si Si O O O O O O Si Si O O O O Hf O O Hf Hf O O Hf O O O O O Hf Hf O O Hf Hf O O Hf O O O O O Hf O O O Hf Hf Hf O O Hf O O O Hf O O O O O O O O Hf O Hf Hf Hf Hf O O O O O O O O Hf Hf Hf Hf O O O O O O O O La O O O Nb O O O La Nb O O Nb Nb La O La O O", "tags": "100111110011010010000000101011011001100100010100000110010011110011111001221221222221111112221121211121212221121212221122112211212111221212221111111111111111111111111111", "positions_angstrom": [[5.814, 5.625, 9.599], [6.033, 1.217, 6.104], [3.886, 8.082, 8.42], [1.903, 4.616, 12.466], [1.86, 0.619, 11.54], [1.472, 9.562, 14.606], [0.133, 0.409, 9.218], [7.09, 4.724, 9.859], [4.447, 2.524, 7.831], [1.002, 2.716, 5.068], [2.189, 5.565, 11.181], [9.2, 10.576, 12.771], [8.086, 0.843, 7.79], [1.625, 7.738, 9.648], [3.244, 1.565, 8.36], [6.092, 9.52, 7.636], [0.16, 2.41, 10.764], [9.304, 9.105, 7.839], [6.905, 5.936, 5.833], [1.547, 9.244, 5.671], [5.449, 5.414, 8.083], [9.769, 4.477, 8.3], [0.288, 3.91, 7.2], [2.596, 6.413, 5.794], [6.6, 2.057, 9.871], [10.462, 9.365, 5.392], [8.386, 10.146, 10.223], [6.982, 0.121, 6.806], [2.055, 5.349, 13.88], [4.756, 5.24, 10.794], [2.14, 1.703, 5.682], [8.481, 3.446, 11.325], [4.964, 6.78, 11.433], [4.805, 9.402, 8.607], [7.857, 9.764, 5.738], [8.781, 3.185, 8.697], [3.653, 7.737, 11.351], [8.753, 5.523, 7.61], [1.642, 5.239, 5.196], [3.085, 1.569, 12.182], [5.622, 3.816, 5.932], [9.032, 7.354, 5.775], [8.516, 5.862, 6.046], [7.99, 10.032, 11.836], [4.952, 2.414, 6.28], [1.085, 1.243, 10.246], [9.152, 8.893, 6.204], [4.192, 6.049, 5.775], [2.104, 0.169, 5.13], [2.278, 7.878, 5.089], [9.487, 4.816, 5.185], [2.404, 1.995, 9.634], [1.225, 7.682, 12.363], [5.515, 5.344, 6.447], [2.284, 7.912, 8.172], [5.365, 10.009, 10.05], [2.138, 6.531, 7.349], [2.01, 1.713, 7.318], [9.103, 10.42, 8.798], [2.1, 7.207, 11.13], [10.059, 3.828, 11.07], [7.682, 3.24, 9.875], [3.814, 0.082, 8.198], [1.738, 9.137, 7.275], [10.291, 4.861, 9.798], [7.024, 8.738, 15.104], [5.976, 7.159, 10.136], [4.408, 1.67, 11.207], [5.76, 0.944, 10.747], [0.465, 4.179, 5.61], [3.65, 2.209, 5.333], [6.706, 0.628, 12.017], [7.562, 10.065, 23.416], [2.314, 3.054, 23.434], [7.326, 8.346, 19.106], [2.314, 10.058, 23.422], [4.757, 6.551, 23.483], [2.349, 8.2, 19.356], [6.186, 3.054, 21.942], [10.001, 3.058, 23.48], [7.561, 3.061, 23.41], [0.941, 10.059, 21.95], [10.003, 6.561, 23.474], [9.348, 3.036, 16.822], [1.009, 4.644, 17.675], [8.9, 9.604, 19.055], [9.833, 8.324, 14.281], [1.379, 7.44, 14.37], [7.254, 4.608, 19.21], [2.313, 6.561, 23.432], [4.757, 3.049, 23.478], [0.943, 3.06, 21.959], [4.168, 7.836, 16.764], [3.723, 3.878, 18.721], [10.326, 4.809, 21.664], [5.714, 0.138, 17.192], [2.35, 8.306, 21.47], [0.21, 6.356, 15.713], [6.465, 10.118, 19.795], [6.168, 8.725, 17.557], [7.598, 8.308, 21.465], [10.495, 6.474, 17.718], [10.324, 8.31, 21.658], [0.918, 6.484, 19.721], [2.353, 4.811, 21.477], [8.856, 8.309, 23.047], [3.606, 1.301, 23.055], [8.119, 1.008, 19.476], [6.63, 6.508, 19.709], [7.6, 4.816, 21.461], [3.985, 2.177, 19.7], [4.756, 10.051, 23.48], [8.461, 3.056, 19.73], [10.003, 10.059, 23.473], [8.853, 1.309, 23.044], [7.596, 1.31, 21.458], [3.512, 6.488, 20.04], [9.098, 5.238, 18.647], [10.325, 1.312, 21.66], [5.07, 1.302, 21.659], [1.239, 9.883, 19.81], [8.07, 6.048, 14.687], [5.075, 4.805, 21.667], [3.605, 8.301, 23.056], [6.706, 3.941, 17.377], [10.159, 3.374, 18.664], [8.853, 4.809, 23.047], [10.722, 10.184, 18.034], [6.187, 10.055, 21.948], [5.824, 2.985, 19.903], [5.989, 3.652, 14.926], [3.774, 9.01, 18.402], [2.35, 1.314, 21.47], [5.073, 8.303, 21.665], [9.536, 10.288, 16.11], [7.563, 6.56, 23.426], [8.472, 3.16, 14.47], [0.944, 6.56, 21.955], [6.192, 6.555, 21.953], [3.608, 4.802, 23.06], [2.618, 0.841, 15.402], [7.279, 1.358, 17.753], [1.365, 3.312, 19.848], [5.527, 6.711, 12.904], [4.304, 9.987, 15.829], [1.657, 0.58, 17.07], [2.71, 2.809, 15.616], [2.582, 3.134, 12.382], [5.344, 6.381, 16.386], [7.016, 4.666, 13.297], [4.35, 1.269, 18.122], [7.285, 8.71, 12.312], [10.026, 1.373, 18.838], [8.441, 7.658, 15.417], [0.904, 8.273, 17.782], [3.226, 7.668, 14.982], [8.665, 7.499, 17.34], [0.412, 3.727, 15.241], [2.459, 5.186, 19.316], [0.23, 4.388, 12.421], [3.591, 0.792, 13.483], [10.233, 10.359, 14.42], [7.432, 2.696, 16.003], [5.362, 9.212, 13.641], [2.84, 6.444, 17.679], [4.339, 4.417, 16.388], [0.735, 1.466, 14.441], [6.469, 1.122, 15.515]]}, "run_times": ["melt and quench of 2 cells with the learned potential PET-MAD, 64 runs (168 atoms): 2,417 to 5,120 s each on 4 vCPUs (AMD EPYC, Intel Xeon).", "r²SCAN relaxation, 127 runs (168 atoms): 125 to 1,059 s each on 16 vCPUs (AMD EPYC, Intel Xeon).", "HSE06 single point, 4 runs (168 atoms): 414 to 1,059 s each on 16 vCPUs (AMD EPYC, Intel Xeon)."]}